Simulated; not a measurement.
{"formula": "C12H12N2O3S", "space_group": "P-1", "property": "Bader charges", "method": {"name": "r²SCAN+rVV10, with Bader's analysis of the density", "program": "our DFT code", "known_error": "In our tests on over 100 crystals, our DFT code's and VASP's mean charges of an element differed by 0.01 e in the median, and by about 0.3 e at most, in perchlorates, where our DFT code's match a calculation with all the electrons."}, "notes": ["Sites are numbered by element in the order of the structure's list, and are given only where an element's atoms differ by 0.05 e or more.", "A Bader charge is not an oxidation state: in a salt it's usually smaller, and in an alloy it also counts how the atoms share the space.", "Our own script averages the atoms' charges, and gives any maximum of the density on a bond between two like atoms of a non-metal or metalloid to those atoms."], "caution": "The crystal's structure or ground state is in some doubt; see the notes after the results.", "values": {"mean_charges_e": {"C": 0.17, "H": 0.07, "O": -0.71, "N": -0.44, "S": 0.11}, "charges_of_unlike_sites_e": {"C1": 0.05, "C2": 1.2, "C3": -0.02, "C4": -0.01, "C5": 0.29, "C6": 0.44, "C7": 0.0, "C8": -0.12, "C9": 0.0, "C10": 0.01, "C11": 0.21, "C12": 0.0, "H1": 0.11, "H2": 0.06, "H3": 0.07, "H4": 0.05, "H5": 0.12, "H6": 0.07, "H7": 0.07, "H8": 0.06, "H9": 0.05, "H10": 0.05, "H11": 0.05, "H12": 0.09, "O1": -1.15, "O2": -0.51, "O3": -0.48, "N1": -1.24, "N2": 0.36}, "mean_basin_volumes_Å3": {"C": 9.6, "H": 6.3, "O": 15.4, "N": 11.4, "S": 25.6}}, "structure": {"cell": {"a": 7.896, "b": 8.135, "c": 10.359, "alpha": 107.66, "beta": 97.01, "gamma": 111.16}, "sites": [["C", "2i", 0.0217, 0.25, 0.3525], ["C", "2i", 0.0632, 0.9199, 0.7803], ["C", "2i", 0.1105, 0.7962, 0.4448], ["C", "2i", 0.1183, 0.7439, 0.5611], ["C", "2i", 0.1537, 0.1853, 0.9488], ["C", "2i", 0.2433, 0.0889, 0.9917], ["C", "2i", 0.2444, 0.7992, 0.3694], ["C", "2i", 0.2664, 0.5397, 0.9419], ["C", "2i", 0.26, 0.6902, 0.5994], ["C", "2i", 0.3746, 0.1284, 0.1221], ["C", "2i", 0.3862, 0.7492, 0.4119], ["C", "2i", 0.395, 0.6929, 0.5256], ["H", "2i", -0.0018, 0.8328, 0.4106], ["H", "2i", 0.0704, 0.3773, 0.3266], ["H", "2i", 0.1426, 0.2447, 0.4113], ["H", "2i", 0.1748, 0.4716, 0.8357], ["H", "2i", 0.2363, 0.8376, 0.2784], ["H", "2i", 0.272, 0.681, 0.9909], ["H", "2i", 0.2641, 0.6454, 0.6877], ["H", "2i", 0.3076, 0.0367, 0.1763], ["H", "2i", 0.407, 0.5481, 0.9405], ["H", "2i", 0.4178, 0.276, 0.1908], ["H", "2i", 0.4994, 0.1073, 0.1029], ["H", "2i", 0.5057, 0.6523, 0.5548], ["O", "2i", 0.1849, 0.917, 0.8837], ["O", "2i", 0.364, 0.3174, 0.64], ["O", "2i", 0.4615, 0.167, 0.7499], ["N", "2i", 0.0388, 0.0746, 0.8131], ["N", "2i", 0.4702, 0.2447, 0.665], ["S", "2i", 0.1663, 0.4067, 0.0466]], "relaxed_in": "r²SCAN+rVV10", "starting_structure": "a measured one from the Crystallography Open Database"}, "ground_state": {"method": "r²SCAN+rVV10", "program": "our DFT code", "energy_above_hull_meV_per_atom": 322, "magnetic_order": "none"}, "notes_on_the_results": {"notes": ["The remaining notes are on the crystal's structure and ground state.", "Its volume ends 8% smaller than in the measured structure from which it began. The calculation leaves out thermal and zero-point expansion.", "In our tests on crystals of molecules, so narrow a gap in r²SCAN+rVV10 was typically 25 to 40% narrower than HSE06's, which may itself be too narrow."]}, "run_times": {"this_property": ["Our DFT code, r²SCAN+rVV10 single point with Bader charges (60 atoms, 75 k-points): 44 s on 16 vCPUs (AMD EPYC)."]}}